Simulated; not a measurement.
{"formula": "HgCrO4", "space_group": "Cmcm", "property": "Seebeck coefficient against doping and temperature", "of": {"carriers": "electrons"}, "method": {"name": "Boltzmann equation at a constant relaxation time, on HSE06's bands with spin–orbit coupling, as our own script fitted them to its levels and r²SCAN's", "program": "The DFT code and BoltzTraP2 26.3.1", "known_error": "In our only tests with gaps over 1 eV in r²SCAN, on three oxides and TiCoSb, whose gaps reach 2.2 eV, it fell short of all 14 measured coefficients, typically by a third."}, "notes": ["BoltzTraP2 interpolated the bands from 106 k-points that symmetry leaves distinct, and misses further points near the edges by about 1 meV.", "Each mass is that of one parabolic band with as many electrons and the same conductivity or Seebeck coefficient.", "The values without an axis are for grains of all orientations side by side.", "While one sign of carrier conducts, the coefficient depends on how the relaxation time changes with energy, and not on its length. The second set of values has scattering in proportion to the density of states, which in doped crystals missed measurements by more, nearly always falling short, and sometimes had the wrong sign.", "Doping only moves the Fermi level in the static crystal's bands, which is crude at 10²¹ per cm³. Phonon drag and polarons are left out, and whether the crystal can be so doped or so heated isn't calculated.", "The remaining notes are on the crystal's structure and ground state.", "The gap in r²SCAN is typically 20 to 30% too narrow, by our tests."], "caution": "Some of these results are doubtful; see the notes after them.", "structure": {"cell": {"a": 5.734, "b": 8.803, "c": 7.135}, "sites": [["Hg", "4a", 0, 0, 0], ["Cr", "4c", 0, 0.3624, 0.25], ["O", "8f", 0, 0.2583, 0.0637], ["O", "8g", 0.2403, 0.4716, 0.25]], "relaxed_in": "r²SCAN", "starting_structure": "a calculated one from the Materials Project"}, "values": {"net_doping_per_cm3": [1e+18, 1e+19, 1e+20, 1e+21], "seebeck_coefficient_microvolt_per_K": {"300 K": [-594, -397, -204, -60], "600 K": [-681, -483, -288, -119], "900 K": [-740, -542, -346, -166]}, "seebeck_coefficient_with_scattering_by_density_of_states_microvolt_per_K": {"300 K": [-556, -359, -169, -23], "600 K": [-630, -432, -236, -56], "900 K": [-676, -478, -281, -95]}, "seebeck_coefficient_by_axis_microvolt_per_K": {"a": {"300 K": [-638, -440, -244, -92], "600 K": [-749, -551, -355, -187], "900 K": [-823, -625, -428, -242]}, "b": {"300 K": [-595, -397, -204, -59], "600 K": [-680, -482, -286, -116], "900 K": [-736, -538, -341, -160]}, "c": {"300 K": [-589, -391, -198, -52], "600 K": [-668, -470, -274, -99], "900 K": [-717, -519, -322, -136]}}, "conductivity_over_relaxation_time_1e18_per_ohm_m_s": {"300 K": [0.018, 0.18, 1.8, 15], "600 K": [0.016, 0.16, 1.6, 14], "900 K": [0.014, 0.14, 1.4, 12]}, "conductivity_over_relaxation_time_by_axis_1e18_per_ohm_m_s": {"a": {"300 K": [0.0041, 0.041, 0.45, 6.3], "600 K": [0.0056, 0.056, 0.57, 7.0], "900 K": [0.0068, 0.068, 0.69, 7.7]}, "b": {"300 K": [0.018, 0.18, 1.7, 15], "600 K": [0.016, 0.16, 1.5, 13], "900 K": [0.013, 0.13, 1.3, 11]}, "c": {"300 K": [0.033, 0.33, 3.2, 25], "600 K": [0.028, 0.28, 2.7, 21], "900 K": [0.022, 0.21, 2.1, 17]}}, "fermi_level_above_the_conduction_band_bottom_eV": {"300 K": [-0.12, -0.06, 0.01, 0.15], "600 K": [-0.29, -0.17, -0.05, 0.12], "900 K": [-0.49, -0.31, -0.13, 0.08]}, "conductivity_mass_in_electron_masses": {"300 K": [1.5, 1.5, 1.6, 1.9], "600 K": [1.7, 1.7, 1.8, 2.1], "900 K": [2.0, 2.1, 2.1, 2.4]}, "seebeck_mass_in_electron_masses": {"300 K": [2.2, 2.2, 2.1, 2.0], "600 K": [2.1, 2.1, 2.1, 2.2], "900 K": [2.3, 2.3, 2.3, 2.4]}, "highest_power_factor_over_relaxation_time_1e10_W_per_m_K2_s": {"300 K": 8.1, "600 K": 20, "900 K": 33}, "doping_at_that_power_factor_per_cm3": {"300 K": 2e+20, "600 K": 6e+20, "900 K": 1e+21}, "seebeck_coefficient_at_that_power_factor_microvolt_per_K": {"300 K": -151, "600 K": -147, "900 K": -166}, "gap_of_these_bands_eV": 2.7}, "ground_state": {"method": "r²SCAN", "program": "dft", "energy_above_hull_meV_per_atom": 0, "magnetic_order": "none"}, "notes_on_the_results": {"notes": ["The bands are r²SCAN's, corrected by a fit to HSE06's own levels at 40 k-points. Near the edges the fit misses a point that is left out of it by about 2 meV, on average.", "The bands have a gap of 2.70 eV, against a gap of 1.72 eV in r²SCAN with spin–orbit coupling.", "Within 0.3 eV of their bottom, the conduction bands have minima at the zone-boundary point k = (0, 1, 0) (one valley) and at a point near k = (0.6, 0, 0.5) (2 valleys, 0.29 eV higher). Here k is in the reciprocal axes of the conventional cell. Valleys with a barrier of under 15 meV between them count as one.", "The highest power factor is sought among the dopings of 10¹⁷ to 10²¹ per cm³ that give the coefficient the carriers' own sign, and leave the Fermi level within 0.5 eV of the gap. At 900 K it is still rising at one of those limits."]}, "run_times": {"this_property": ["r²SCAN+SOC single point with band energies, 3 runs (12 atoms, 48 k-points): from 9 s (bands at 10 k-points) to 21 s (bands at 78 k-points) on 16 vCPUs (AMD EPYC), summing to 44 s.", "r²SCAN+SOC single point with band energies (12 atoms, 48 k-points, bands at 4 k-points): 18 s on 4 vCPUs (AMD EPYC).", "Gaussian-process model of a hybrid's correction to the bands, 3 runs: 1 s each on 4 vCPUs (Intel Xeon), summing to 3 s.", "HSE06+SOC single point with band energies, 2 runs (12 atoms, 24 k-points, light settings): 72 s (bands at 12 k-points) and 86 s (bands at 18 k-points) on 16 vCPUs (AMD EPYC).", "BoltzTraP2, band interpolation and Boltzmann transport (12 atoms, 10 bands, 106 irreducible k-points): 5 s on 4 vCPUs (Intel Xeon).", "BoltzTraP2, band interpolation and search for valleys (12 atoms, 10 bands, 106 irreducible k-points): 2 s on 4 vCPUs (Intel Xeon).", "Together these used 56 vCPU-minutes."]}}